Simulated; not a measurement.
{"formula": "B4C", "space_group": "R-3m", "property": "vacancy", "of": {"defect": "C vacancy", "site": ["C", "3a", 0, 0, 0], "charge": 0}, "method": {"name": "r²SCAN supercell, relaxed in a fixed cell", "program": "dft", "known_error": "In 25 pure metals the vacancy's energy was 0.3 eV from the measured one on average and up to 1.1 eV off, and five vacancies other than O's in compounds with a gap were 0.2 to 1.1 eV too low; no alloy or metallic compound was checked, and of magnetic compounds only two oxides, whose O vacancies were 0.3 and 0.9 eV too high."}, "notes": ["It is in a supercell of 120 atoms that repeats every 10.3 Å.", "Only the neutral defect was calculated, though in a crystal with a gap a charged one may cost less.", "An element's sites are numbered in the order in which the structure lists them.", "The remaining notes are on the crystal's structure and ground state.", "A real form can lie above another if it is made at high pressure or temperature. DFT can also misrank two forms, as r²SCAN puts rutile above anatase, and hcp Co above bcc.", "The gap in r²SCAN is typically 20 to 30% too narrow, by our tests."], "caution": "Some of these results are doubtful; see the notes after them.", "values": {"formation_energy_with_its_atom_put_in_its_element_eV": 0.16, "the_same_with_no_atom_moved_eV": 1.73, "element_as": "graphite (space group P6_3/mmc)", "change_of_net_moment_muB": 0.0}, "structure": {"cell": {"a": 5.632, "c": 12.076}, "sites": [["B", "18h", 0.1079, 0.8921, 0.3861], ["B", "18h", 0.166, 0.834, 0.1404], ["C", "3a", 0, 0, 0], ["C", "6c", 0, 0, 0.1098]], "relaxed_in": "r²SCAN", "starting_structure": "a calculated one from the Alexandria database"}, "ground_state": {"method": "r²SCAN", "program": "dft", "energy_above_hull_meV_per_atom": 78, "magnetic_order": "none"}, "notes_on_the_results": {"notes": ["Of the sites that DFT relaxed, the cheapest is C1.", "Relaxing moves the nearest atoms: 2 C by 0.27 Å outwards.", "The crystal's gap in r²SCAN is 1.79 eV, and the vacancy leaves 2.0 empty states in it, about 1.0 eV above the valence band.", "A learned potential (PET-OMat) gave DFT its first guess. It also pushed the atoms around this vacancy to look for other minima, and the lowest that it reached in that way led DFT to the same energy as another starting structure. C2 doesn't count, since on relaxing a neighbour moves into the vacancy.", "The crystal lies above a mixture that has elemental C, so C's chemical potential in it may be above the element's, which would raise the energy by as much.", "The remaining notes are on the crystal's structure and ground state.", "The crystal lies 78 meV per atom above another structure of this formula, one from the Materials Project in space group Cm."]}, "run_times": {"this_property": ["The learned potential PET-OMat, relaxations of a supercell with a vacancy (119 atoms, 2 defect positions): 1.8 min on 16 vCPUs (AMD EPYC).", "r²SCAN relaxation in a fixed cell, 5 runs (9 k-points): from 9 s (120 atoms, 5 steps) to 35 s (119 atoms, 14 steps) on 16 vCPUs (AMD EPYC), summing to 93 s.", "r²SCAN single point, 11 runs (119 atoms): from 9 s (9 k-points) to 22 s (9 k-points, spin-polarised) on 16 vCPUs (AMD EPYC), summing to 3.0 min.", "r²SCAN single point, 2 runs (15 atoms): 5 s (6×6×6 k-mesh) and 5 s (72 k-points) on 4 vCPUs (AMD EPYC).", "Together these used 1.7 vCPU-hours.", "Its runs, timed or not, include those on the perfect crystal, but not any shared ones behind its element's energy."]}}